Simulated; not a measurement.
{"formula": "LaWN3", "space_group": "Ama2", "property": "relaxed structure and formation energy", "method": {"name": "r²SCAN", "program": "our DFT code", "known_error": "On compounds other than oxides and halides in our tests, it missed measured formation enthalpies by 0.06 eV per atom and volumes by 1.6% on average. Its competing phases and elements may have used any of our builds. Put on one zero, their energies agreed within 0.13 meV per atom in nine of ten, but about one magnetic run in fifty ended in another state."}, "notes": ["The values with spin–orbit coupling rest on a further run, with no atom moved. All the others leave it out. In our tests on six compounds, our DFT code and VASP differed by 0.01 eV per atom on average in the coupling's effect on the formation energy.", "The hull is built from a list of measured and predicted phases of these elements, in the same method. Most of those were relaxed by a learned potential and then loosely by DFT, which in a few left the potential's cell as it was.", "In our tests the cohesive energies of 22 transition metals missed by 0.4 eV per atom on average, and a compound carries its elements' errors in proportion.", "A label such as N1 counts that element's sites, in the structure's order.", "The formation energy is relative to double hcp La, bcc W and N₂ molecules.", "The gap in r²SCAN is typically 20 to 30% too narrow, by our tests."], "structure": {"cell": {"a": 3.939, "b": 14.518, "c": 5.814}, "sites": [["La", "4b", 0.25, 0.1796, 0], ["W", "4b", 0.25, 0.4122, 0.0408], ["N", "4b", 0.25, 0.0558, 0.5877], ["N", "4b", 0.25, 0.3173, 0.2492], ["N", "4b", 0.25, 0.3519, 0.7693]], "relaxed_in": "r²SCAN", "before_relaxation": {"source": "a calculated one from the Alexandria database", "space_group": "Ama2", "cell": {"a": 3.946, "b": 14.701, "c": 5.844}, "sites": [["La", "4b", 0.25, 0.1825, 0], ["W", "4b", 0.25, 0.4115, 0.0378], ["N", "4b", 0.25, 0.0554, 0.5804], ["N", "4b", 0.25, 0.318, 0.2507], ["N", "4b", 0.25, 0.3475, 0.7695]]}}, "values": {"formation_energy_eV_per_atom": -1.19, "energy_above_hull_meV_per_atom": 30, "cohesive_energy_eV_per_atom": 6.44, "band_gap_eV": 1.67, "gap_is_direct": false, "least_direct_gap_eV": 1.7, "density_g_per_cm3": 7.29, "volume_Å3_per_atom": 16.62, "magnetic_order": "none", "formation_energy_with_spin_orbit_eV_per_atom": -1.179, "band_gap_with_spin_orbit_eV": 1.67, "least_direct_gap_with_spin_orbit_eV": 1.69, "dimensions_of_bonding": 3, "is_polar": true, "nearest_neighbours_Å": {"W–N": 1.81, "La–N": 2.45}, "neighbours": {"La": "7 N at 2.45 to 3.00 Å, 5 W (1 at 3.39, 2 at 3.58 and 2 at 3.94 Å) and 2 La at 3.94 Å", "W": "5 N at 1.81 to 2.10 Å, 2 W at 3.22 Å and 3 La (1 at 3.39 and 2 at 3.58 Å)", "N1": "3 W (2 at 2.04 and 1 at 2.10 Å) and 1 La at 3.00 Å", "N2": "1 W at 1.83 Å and 3 La (2 at 2.45 and 1 at 2.47 Å)", "N3": "1 W at 1.81 Å and 3 La (2 at 2.56 and 1 at 2.84 Å)"}, "lowest_mixture_of_other_formulas": [{"formula": "La2WN4", "space_group": "Fddd", "share_of_atoms": 0.7, "formation_energy_eV_per_atom": -1.408, "structure_is_by_analogy": true}, {"formula": "W2N3", "space_group": "Cm", "share_of_atoms": 0.25, "formation_energy_eV_per_atom": -0.562, "structure_is_from": "the Materials Project"}, {"formula": "N2", "space_group": "Pa-3", "share_of_atoms": 0.05, "formation_energy_eV_per_atom": -0.016, "structure_is_from": "the Materials Project"}], "energy_above_that_mixture_meV_per_atom": -63}, "measured": ["Measured on LaWN3 (R3c): band gap 1.2 eV (powder).", "Measured on LaWN3 (R3c): smallest direct gap 2.2 eV (powder)."], "notes_on_the_results": {"notes": ["DFT reaches this structure both by itself and after a learned potential has taken the relaxation's first steps. No distortion of lower symmetry was looked for, except any that an order of spins or orbitals brings, so the crystal may be unstable against one.", "Through its 7 N, La shares edges with 6 La and 3 W, and corners with 3 W. Through its 5 N, W shares edges with 3 La and 2 W, and corners with 3 La and 2 W (W–N–W 149°).", "The crystal lies 30 meV per atom above another structure of this formula, one from the Materials Project in space group R3c. That structure has a formation energy of −1.220 eV per atom and 13.0 Å³ per atom, and is listed with 10 atoms in its primitive cell. On its own mesh of k-points, that structure's gap is 1.5 eV in r²SCAN.", "No moments survive from a start with parallel spins.", "The band gap is indirect, from a point near k = (0.29, 1, 0.32) to the zone-boundary point k = (0, 1, 0). The least direct gap lies at the zone-boundary point k = (0, 1, 0). Here k is in the reciprocal axes of the conventional cell."]}, "run_times": {"relaxation_and_ground_state": ["The learned potential PET-MAD, first guess at the structure, which DFT may not use (10 atoms): 12 s on 4 vCPUs (Intel Xeon).", "Our DFT code, r²SCAN single point, 4 runs (10 atoms): from 12 s (48 k-points) to 18 s (224 k-points) on 4 vCPUs (Intel Xeon), summing to 64 s.", "Our DFT code, r²SCAN relaxation, 2 runs (10 atoms): 14 s (48 k-points, 5 steps) and 20 s (60 k-points, 8 steps) on 4 vCPUs (Intel Xeon).", "Our DFT code, r²SCAN single point with band energies, 3 runs (10 atoms, 48 k-points): from 10 s (bands at 30 k-points) to 17 s (bands at 78 k-points) on 4 vCPUs (Intel Xeon), summing to 43 s.", "Our DFT code, r²SCAN+SOC single point with band energies (10 atoms, 48 k-points, bands at 12 k-points): 12 s on 16 vCPUs (Intel Xeon).", "Together these used 13 vCPU-minutes."]}}